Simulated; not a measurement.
{"fragment": "Zn(C2H5)2Br", "formula": "ZnC4H10Br", "face": "W(110)", "about": "Part of a network of reactions for the thermal atomic layer deposition of W on itself. The slab was cut from the crystal at rev-vdW-DF2's lattice (a = 3.172 Å), and is 6.7 Å thick, with its lowest 50% of atoms held. In rev-vdW-DF2's tests of this slab with Cl, CO and an adatom, a finer k-mesh than the energies' moved an energy of adsorption by up to 0.04 eV (2.1%), a wider cell (where the site was the same) by 0.010 eV (0.5%), and more held layers by 0.02 eV (0.8%), where the percentages are of those energies' mean size.", "method": "Plane-wave PAW DFT. rev-vdW-DF2 made the structures and vibrations, from starts that learned potentials proposed, and r²SCAN+rVV10, optB88-vdW and RPBE are single points on those structures. optB88-vdW is close kin to rev-vdW-DF2, so their agreement shows little, and RPBE has no dispersion, so it binds large fragments too weakly. A star marks what is adsorbed. Each fragment is alone in its cell on a clean face, where a film that grows is crowded and rough. Energies are electronic, with no zero-point energy unless they say so. The slab is W64, with its lowest 32 atoms held, in a cell of 1.14 nm² by 25 Å, with a dipole correction. Its k-mesh is 3×3 for structures and 3×3 for energies, which are extrapolated from a Gaussian smearing of 0.2 eV. Each energy had a search for lower electronic states. rev-vdW-DF2's also tested for a magnet, and the other methods have spin only where it found one. Free molecules and solids were relaxed in rev-vdW-DF2 too, in cells and meshes of their own, and each method has one cutoff for them and the slab. Atoms count as bonded within 1.22 times the sum of their covalent radii plus 0.1 Å, and hollows of different stacking aren't told apart. Wavenumbers are with the slab held still, so by the reduced mass the stretch of a bond to one of its atoms is too low, by up to about half where that atom is much the lighter.", "search": "The learned potential PET-MAD relaxed 112 starts, which were made by docking it at random sites. It then tried 96 changes to the lowest. Another learned potential relaxed 144 more starts. DFT relaxed 5 of the proposed structures.", "known_errors": ["Against 9 binding energies of H, O and small molecules on Ru, Rh and Ir, derived from measurements, the mean absolute error was 0.33 eV (29% of the mean size) in rev-vdW-DF2, 0.49 (43%) in r²SCAN+rVV10, 0.33 (29%) in optB88-vdW and 0.29 (25%) in RPBE. In rev-vdW-DF2, all of them were too strong. RPBE's error is mostly that of NH₃ and two alkanes, which it binds too weakly or not at all. In rev-vdW-DF2, 7 differences between them of over 0.2 eV (0.61 on average) were 25% off, and 100% had the right sign. So rev-vdW-DF2 missed our pass mark (0.2 eV and 25%, with differences under 50% off and 85% right in sign). Trends between faces are barely tested. No measured case had a halogen, a precursor or a large ligand, or was on Mo or a compound.", "In all 26 whole reactions that were checked against tabulated enthalpies (of metal halides, carbonyls and RuO₄), all four methods put the way from the gaseous precursor to the film too far uphill, by a mean 1.6 to 1.9 eV a molecule (47% to 57% of the mean size). Their spread doesn't show this error, and how it's shared among the steps is unknown.", "A random 75 early fragments were searched again, about three times as hard and from another seed. In rev-vdW-DF2 that found a state over 0.1 eV lower (3% of a mean formation energy) in 6 of them, by at most 0.8 eV. The larger ones among them had had about 50 to 65 starts on PET-MAD, where later ones have 112."], "first_starts_that_became_something_else_on_PET-MAD": {"Zn(C2H5)* + C2H5* + Br*": 82, "Zn(C2H5)2* + Br*": 24, "Zn(C2H5)Br* + C2H5*": 4, "ZnBr* + 2 C2H5*": 1}, "outcome": "No minimum was found in which it stays whole. In rev-vdW-DF2 the lowest of its starts relaxed to Zn(C2H5)* + C2H5* + Br*.", "run_times": ["a search for a fragment's poses with the learned potential PET-MAD (80 atoms): 1,166 s on 16 vCPUs (Intel Xeon).", "relaxations with a learned potential, and not DFT (80 atoms): 38 s on one shared H100.", "rev-vdW-DF2 relaxation of a slab, 6 runs (64 to 80 atoms): 78 to 1,155 s each on 16 vCPUs (AMD EPYC, Intel Xeon).", "rev-vdW-DF2 single point on a slab, with a search for lower electronic states, 2 runs (64 atoms): 122 to 322 s each on 16 vCPUs (AMD EPYC, Intel Xeon).", "r²SCAN+rVV10 single point on a slab, with a search for lower electronic states (64 atoms): 151 s on 16 vCPUs (AMD EPYC).", "optB88-vdW single point on a slab, with a search for lower electronic states (64 atoms): 45 s on 16 vCPUs (AMD EPYC).", "RPBE single point on a slab, with a search for lower electronic states (64 atoms): 29 s on 16 vCPUs (AMD EPYC)."]}